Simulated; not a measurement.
{"formula": "HfW2O8", "space_group": "P2_13", "property": "point defect", "of": {"defect": "W on Hf's site"}, "method": {"name": "HSE06 supercell at one k-point, with the atoms held where r²SCAN left them after a search in PBEsol, and corrected for its size", "program": "VASP 6.6.1, with our DFT code for the band gap and the permittivities, and pydefect 0.10.1 for the correction"}, "notes": ["Where W has a partly filled d or f shell, its levels are less sure, since its structures and spins come from semilocal functionals, and a hybrid too can misplace such a shell.", "Each charge's spin was chosen at a k-point that splits degenerate levels, and in PBEsol unless another came close there, so a higher one may be the true one. Only the nearest neighbours are listed, so longer bonds may be left out.", "In such a compound of W, HSE06's gap may be too wide as well as too narrow, and the levels' depths err with it.", "The remaining notes are on the crystal's structure and ground state.", "In a wide-gap oxide of Ti, V, Nb, Ta, Mo or W, the gap in r²SCAN is typically 0 to 15% below the measured edge of absorption, by our tests."], "values": {"host_band_gap_eV": 5.44, "stable_charges": [2, 1, 0, -1], "transition_levels": [{"charges": "+2/+1", "above_valence_band_eV": 2.77, "below_conduction_band_eV": 2.67}, {"charges": "+1/0", "above_valence_band_eV": 3.42, "below_conduction_band_eV": 2.02}, {"charges": "0/-1", "above_valence_band_eV": 4.19, "below_conduction_band_eV": 1.25}]}, "structure": {"cell": {"a": 9.171}, "sites": [["Hf", "4a", 0.2515, 0.2515, 0.2515], ["W", "4a", 0.5913, 0.5913, 0.5913], ["W", "4a", 0.8509, 0.8509, 0.8509], ["O", "4a", 0.4834, 0.4834, 0.4834], ["O", "4a", 0.7418, 0.7418, 0.7418], ["O", "12b", 0.038, 0.8069, 0.8178], ["O", "12b", 0.0446, 0.3028, 0.188]], "relaxed_in": "r²SCAN", "starting_structure": "a calculated one from the Materials Project"}, "ground_state": {"method": "r²SCAN", "program": "our DFT code", "energy_above_hull_meV_per_atom": 40, "magnetic_order": "none"}, "notes_on_the_results": {"notes": ["Charges from +2 to −4 were calculated, in a supercell of 88 atoms whose images lie 13.0 Å apart. There, at one mean-value k-point, away from Γ, VASP relaxed 28 defect structures with PBEsol, and then, with r²SCAN, the best at each charge that the defect held. A relaxation stops, often at its first step in the second functional, once it is predicted to gain under 4 meV more in the first or 8 meV in the second, and that gain is counted. One that runs out of steps may have up to 50 meV left. The size correction (after Kumagai and Oba) uses a static permittivity of 10.3.", "VASP then ran HSE06 on five of the defect's structures and on the perfect cell, with the atoms held. Those are the states that were stable in r²SCAN or might become so, with any other spin that lay lowest in PBEsol but that neither of the two could hold, and the hybrid hasn't tested any other charge. The valence-band top is the perfect cell's highest level, moved by r²SCAN's step from its k-point to the true top, and the gap of 5.4 eV is HSE06's by our DFT code. These values leave out spin–orbit coupling, which narrows the ground state's gap by 0.07 eV.", "As the Fermi level rises through the gap, the defect's charge goes from +2 to +1, then 0, then −1. (+2/+1) lies 2.77 eV above the valence-band top and 2.67 eV below the conduction-band bottom. (+1/0) lies 3.42 eV above the valence-band top and 2.02 eV below the conduction-band bottom. (0/−1) lies 4.19 eV above the valence-band top and 1.25 eV below the conduction-band bottom.", "Counting from the valence-band top, the study from r²SCAN's energies, in the same gap, has (+2/+1) at 2.89 eV; (+1/0) at 3.52 eV; (0/−1) at 4.16 eV.", "At a charge of +2, it has 6 O at 1.85 to 1.97 Å, where Hf had 6 O at 2.04 to 2.09 Å. At a charge of +1, with one unpaired electron and 76% of the atoms' spin on one W, it has 6 O at 1.90 to 1.99 Å, where Hf had 6 O at 2.04 to 2.09 Å. At a charge of 0, with two unpaired electrons and 75% of the atoms' spin on one W, it has 6 O at 1.95 to 2.02 Å, where Hf had 6 O at 2.04 to 2.09 Å. At a charge of −1, with three unpaired electrons and 68% of the atoms' spin on one W, it has 6 O at 2.01 to 2.04 Å, where Hf had 6 O at 2.04 to 2.09 Å."], "on_the_method": {"known_error": "This sort of defect wasn't checked systematically, but donors' levels deeper than 0.1 eV were 0.3 eV from measured ones on average, and anion vacancies' 0.5 eV."}}, "run_times": {"this_property": ["Our DFT code, HSE06 single point with band energies (44 atoms, 2×2×2 k-mesh, bands at 1 k-point): 3.5 min on 16 vCPUs (AMD EPYC).", "Our DFT code, r²SCAN single point with band energies (44 atoms, 32 k-points, bands at 4 k-points): 16 s on 16 vCPUs (AMD EPYC).", "Our DFT code, r²SCAN DFPT Γ-point phonons, permittivity and Born charges with their ground state (44 atoms, 3×3×3 k-mesh, further k-points of its own for the field's response): 4.9 min on 16 vCPUs (AMD EPYC).", "pydefect, finite-size charge corrections, 34 runs: 2 to 3 s each on 4 vCPUs, summing to 76 s.", "Its runs, timed or not, include those on the perfect crystal, and the semilocal search for the defect's structures."]}}